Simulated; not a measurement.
{"formula": "CrVO4", "space_group": "Cmcm", "property": "band gap", "method": {"name": "HSE06, without phonons or spin–orbit coupling", "program": "dft", "known_error": "In our tests on 44 magnetic insulators of 3d metals, HSE06 missed the measured gap, mostly an edge of absorption, by 0.7 eV on average, and was usually too wide."}, "notes": ["Excitations within a partly filled d shell can absorb light far below this gap.", "Coordinates of k are in the reciprocal axes of the conventional cell.", "The remaining notes are on the crystal's structure and ground state.", "r²SCAN+U can choose the wrong magnetic order, or give one to a crystal that really has none."], "structure": {"cell": {"a": 5.57, "b": 8.248, "c": 6.014}, "sites": [["Cr", "4a", 0, 0, 0], ["V", "4c", 0, 0.3561, 0.25], ["O", "8f", 0, 0.2362, 0.0296], ["O", "8g", 0.2349, 0.9787, 0.25]], "relaxed_in": "r²SCAN+U (U = 1 eV on Cr and 1 eV on V)", "starting_structure": "a measured one from the Crystallography Open Database"}, "values": {"band_gap_eV": 3.77, "gap_type": "indirect", "valence_top_at": "zone-boundary point k = (0.5, 0.5, 0.5)", "conduction_bottom_at": "Γ", "least_direct_gap_eV": 4.02, "least_direct_gap_at": "Γ", "sizes_of_the_largest_moments_within_atomic_spheres_μB": {"Cr": 2.42}}, "measured": ["The measured optical gap is 2.62 eV, from a Tauc plot for direct transitions, at room temperature, by optical absorption, on a pressed polycrystalline pellet, taken here to be of the form with space group Cmcm (Botella et al., arXiv:2004.08072, 2020).", "A measured optical gap includes the effect of vibrations, which usually narrow it, by as much as 1 eV in the widest gaps. The exciton's binding lowers it too, and only some calculations include that. It can lie above a calculated one where the gap is indirect or forbidden, or where it is read from a Tauc plot, which depends on the kind of transition that is assumed.", "Measured: band gap 2.62 eV (orthorhombic CrVO4-type (phase III), powder, 300 K, optical absorption).", "Measured: ordered moment 2.1 μB (powder, for Cr, 4.2 K, low-resolution neutron diffraction).", "Measured: ordered moment 2.1 μB (for Cr, 4.2 K)."], "ground_state": {"method": "r²SCAN+U", "program": "dft", "energy_above_hull_meV_per_atom": 0, "band_gap_eV": 2.44, "magnetic_order": "antiferromagnetic"}, "run_times": {"this_property": ["HSE06 single point with band energies (12 atoms, 64 k-points, bands at 3 k-points, spin-polarised): 68 s on 16 vCPUs (AMD EPYC)."]}}